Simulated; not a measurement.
{"material": "amorphous SiO₂/largely crystalline HfO₂ with an oxide layer of 75% Ti and 25% In", "family": "dipole layers between amorphous silica and largely crystalline hafnia", "design": {"dopant": "In", "codopant": "Ti", "share": 75}, "added_cations_1e14_per_cm2": {"In": 1.81, "Ti": 5.44}, "method": "Learned potentials made this structure. NEP89 quenched the two films, and PET-MAD relaxed them, and then, with every mass set to 25 u, melted the middle of the stack at 5000 K, held it at 3200 K for 4.5 ps, cooled it to 1400 K in 9 ps and then to 100 K, and relaxed it. r²SCAN at 500 eV (PAW, Γ point, dipole correction) then relaxed it for up to 12 steps, towards 0.12 eV/Å. Atoms tagged 0 stayed where the potentials put them, and those tagged 2 moved as one body. The undoped stacks' and crystalline oxides' values were calculated beforehand in the DFT code, with the same PAW files. A threshold shift is the vacuum step of a blank, which is the same stack with a layer of HfO₂, less this stack's.", "check_against_measurements": "This method missed its check: for six elements, differences between mean shifts were 0.32 V off, where 0.25 was allowed and predicting no change gives 0.44. That supports a large change's direction, and not its size. The other quantities are unchecked. No measured shift was compared for In. Measured with Ti alone, in other stacks: about +0.25 V for 1 nm of its oxide (Maeng et al., Applied Physics Letters 96, 082905, 2010).", "limits": "There is no silicon channel, gate metal or fixed charge, and the layer was put at the interface by hand. The potentials have no explicit long-range electrostatics. PET-MAD's energies favour large dipoles more than r²SCAN's do, so it probably exaggerates differences between layers. The slab's free faces can set its gap. The melt's height is fixed by an assumed volume for each oxide, which the added thickness mostly repeats.", "note": "This is one small glass. Its step scatters from glass to glass by 0.6 to 1.2 V, depending on the layer, so only the mean of many is a prediction. A state's shares are as the DFT code divides it among the atoms, and another division would give other shares.", "zero_of_the_shifts": "The blank only adds HfO₂ to HfO₂, which should shift nothing, yet its vacuum step lies 0.26 ± 0.05 V from that of the stack with no layer, for an unknown cause. So the zero of these shifts is unsure by about that much, and those from the blank were mostly more negative than the measured ones. This layer's mean shift is negative from the blank and positive from the stack with no layer, so the calculation doesn't show which way it moves a threshold.", "threshold_shift_of_all_cells_V": {"mean": -0.133, "standard_error": 0.06, "cells": 127, "mean_from_the_stack_with_no_layer": 0.128}, "r2SCAN": {"vacuum_step_hafnia_less_silica_eV": -1.083, "slab_gap_eV": 3.107, "highest_filled_state_shares": {"O": 0.95, "Si": 0.0, "Hf": 0.05, "Ti": 0.0, "In": 0.0}, "lowest_empty_state_shares": {"O": 0.21, "Si": 0.01, "Hf": 0.02, "Ti": 0.75, "In": 0.02}, "threshold_shift_V": -0.539, "largest_force_left_eV_per_angstrom": 0.65, "dopants": {"In": {"effective_coordination_number": 4.84, "oxygen_bond_angstrom": 2.109, "share_of_its_oxygens_on_Si": 0.1, "share_of_its_oxygens_on_Hf": 0.6}, "Ti": {"effective_coordination_number": 4.3, "oxygen_bond_angstrom": 1.863, "share_of_its_oxygens_on_Si": 0.35, "share_of_its_oxygens_on_Hf": 0.4}}, "Si_O_Si_bridges": 43, "oxygens_on_one_Si": 10, "O_O_bonds": 0}, "structure_from_the_learned_potentials": {"cell_angstrom": [10.5, 10.5, 29.0], "elements": "O Si O Si O O O Si Si Si Si O O O O O O O Si O O O O O O O O Si Si O O O Si Si Si Si O O O O O Si O Si Si O O Si O O O Si Si Si O O Si O O O O O O O O O O Si Si O O Si O O O O Hf O Hf O Hf O O O O O O O Hf O O O O Hf O Hf Hf Hf Hf Hf O O O O O O O O Hf Hf O O O O O O O O Hf Hf O O Hf O Hf O O Hf O Hf O Hf O O Hf O Hf O Hf Hf O Hf O O Ti O O O O Ti O Ti O Ti O In O O Ti O O O O O Ti In O", "tags": "11100011011101111000110011011101001011001111000111100000000100000100000112211211111112122112122122112222121111211122211212222222211211212212112211111111111111111111111", "positions_angstrom": [[9.216, 4.097, 14.228], [2.713, 3.81, 14.267], [6.723, 2.149, 10.32], [8.991, 2.382, 6.495], [5.299, 9.043, 7.394], [9.316, 6.219, 5.409], [1.925, 0.646, 13.206], [9.627, 1.308, 11.333], [4.609, 7.704, 7.977], [0.587, 5.145, 10.567], [6.925, 2.271, 11.94], [1.664, 10.08, 10.222], [9.418, 9.768, 7.756], [2.523, 3.173, 12.818], [7.319, 5.17, 10.002], [1.319, 6.4, 11.263], [4.101, 5.265, 9.874], [3.86, 3.095, 8.282], [1.38, 1.75, 6.854], [6.755, 5.609, 5.401], [2.524, 9.974, 15.894], [4.628, 7.738, 9.594], [10.026, 8.776, 5.408], [5.055, 3.831, 6.142], [6.504, 3.815, 12.218], [9.027, 1.094, 9.837], [8.08, 2.36, 7.849], [4.48, 6.601, 10.747], [9.543, 5.238, 13.135], [5.796, 6.329, 11.623], [10.437, 7.407, 7.607], [8.539, 2.105, 12.206], [5.292, 5.45, 6.075], [2.692, 6.386, 6.426], [2.575, 0.745, 9.547], [8.342, 5.941, 9.035], [3.559, 7.109, 11.974], [9.844, 5.574, 9.622], [0.071, 2.704, 6.767], [8.96, 0.892, 5.79], [1.738, 4.28, 9.755], [2.009, 1.838, 12.09], [1.144, 8.648, 12.477], [0.54, 9.352, 11.14], [9.948, 10.167, 6.258], [8.339, 5.241, 7.594], [8.464, 3.611, 5.576], [7.61, 1.479, 9.133], [9.939, 10.314, 11.855], [10.17, 6.565, 13.869], [6.237, 1.208, 12.927], [4.161, 2.634, 6.76], [5.199, 0.071, 7.909], [8.218, 5.172, 5.975], [0.951, 0.298, 6.256], [2.693, 2.35, 6.088], [10.4, 7.28, 5.976], [2.547, 5.174, 7.519], [3.906, 0.121, 8.887], [10.259, 8.467, 10.056], [8.208, 7.57, 8.876], [5.4, 6.366, 7.442], [3.919, 6.022, 5.392], [6.625, 0.3, 8.617], [1.715, 1.569, 8.417], [3.019, 1.634, 10.832], [4.995, 1.237, 6.783], [9.597, 8.398, 8.606], [3.162, 4.442, 8.847], [3.12, 7.67, 7.32], [1.366, 6.71, 5.574], [6.955, 5.238, 11.589], [2.946, 6.312, 19.712], [1.847, 9.822, 23.604], [1.848, 6.324, 23.608], [7.835, 1.229, 18.205], [6.883, 6.235, 17.993], [1.845, 2.822, 23.604], [4.274, 8.092, 19.434], [2.792, 3.237, 19.166], [3.741, 1.331, 19.387], [0.378, 8.045, 17.93], [2.169, 1.28, 17.946], [5.496, 6.305, 19.945], [5.144, 1.136, 18.011], [4.252, 4.574, 21.595], [5.668, 9.94, 16.079], [9.502, 4.58, 21.594], [2.998, 8.073, 23.18], [5.487, 9.775, 19.911], [4.816, 7.173, 15.496], [9.505, 8.072, 21.595], [3.014, 9.863, 19.384], [2.994, 1.073, 23.177], [6.773, 1.075, 21.791], [1.554, 6.415, 18.294], [0.412, 9.822, 22.075], [5.663, 6.324, 22.079], [1.756, 9.736, 17.793], [9.552, 8.182, 19.502], [9.499, 1.079, 21.592], [1.527, 4.574, 21.79], [9.538, 9.826, 23.543], [9.536, 2.827, 23.544], [5.205, 4.906, 17.663], [9.54, 6.324, 23.55], [8.184, 9.618, 19.462], [0.256, 6.346, 19.978], [9.42, 0.861, 19.426], [9.439, 4.682, 19.48], [6.777, 4.576, 21.789], [7.117, 3.476, 16.152], [5.307, 2.921, 19.911], [9.949, 2.406, 16.571], [4.248, 1.074, 21.594], [7.099, 6.324, 23.608], [4.289, 9.825, 23.552], [10.366, 0.185, 17.732], [4.157, 4.669, 19.515], [8.244, 1.075, 23.176], [5.835, 8.029, 18.078], [4.289, 6.322, 23.548], [8.248, 8.073, 23.179], [1.532, 8.073, 21.788], [2.995, 4.572, 23.178], [7.096, 2.826, 23.606], [6.779, 8.073, 21.79], [5.659, 2.825, 22.078], [7.098, 9.823, 23.605], [6.547, 10.002, 18.071], [7.669, 4.327, 18.723], [5.66, 9.823, 22.079], [10.215, 2.76, 19.779], [0.261, 9.847, 20.014], [0.409, 2.824, 22.075], [8.184, 9.374, 16.775], [8.246, 4.575, 23.178], [1.523, 1.073, 21.788], [1.335, 3.069, 17.31], [0.411, 6.325, 22.079], [2.965, 7.926, 17.742], [4.126, 5.429, 15.963], [4.254, 8.08, 21.597], [4.286, 2.824, 23.547], [4.201, 8.898, 15.341], [0.244, 4.754, 17.957], [2.462, 5.444, 14.182], [8.158, 5.818, 12.49], [8.065, 1.094, 15.088], [6.44, 10.358, 14.259], [8.343, 6.613, 19.299], [9.265, 0.14, 16.206], [1.822, 3.087, 15.417], [2.046, 6.906, 12.881], [4.792, 9.539, 13.825], [6.451, 2.814, 17.982], [4.246, 3.832, 14.848], [7.87, 6.557, 16.378], [8.581, 2.896, 15.417], [0.552, 2.053, 11.397], [2.57, 5.056, 17.146], [10.4, 4.527, 11.944], [7.561, 9.062, 13.932], [10.342, 9.575, 15.079], [1.522, 9.669, 14.226], [8.736, 7.722, 14.945], [2.507, 8.113, 14.369]]}, "structure_after_r2SCAN": {"cell_angstrom": [10.5, 10.5, 29.0], "elements": "O Si O Si O O O Si Si Si Si O O O O O O O Si O O O O O O O O Si Si O O O Si Si Si Si O O O O O Si O Si Si O O Si O O O Si Si Si O O Si O O O O O O O O O O Si Si O O Si O O O O Hf O Hf O Hf O O O O O O O Hf O O O O Hf O Hf Hf Hf Hf Hf O O O O O O O O Hf Hf O O O O O O O O Hf Hf O O Hf O Hf O O Hf O Hf O Hf O O Hf O Hf O Hf Hf O Hf O O Ti O O O O Ti O Ti O Ti O In O O Ti O O O O O Ti In O", "tags": "11100011011101111000110011011101001011001111000111100000000100000100000112211211111112122112122122112222121111211122211212222222211211212212112211111111111111111111111", "positions_angstrom": [[9.475, 4.071, 14.152], [2.716, 3.932, 14.224], [6.721, 2.239, 10.264], [8.991, 2.382, 6.495], [5.299, 9.043, 7.394], [9.316, 6.219, 5.409], [1.899, 0.7, 13.02], [9.604, 1.326, 11.291], [4.609, 7.704, 7.977], [0.595, 5.126, 10.458], [6.919, 2.368, 11.876], [1.677, 10.127, 10.184], [9.418, 9.768, 7.756], [2.437, 3.261, 12.798], [7.382, 5.192, 10.066], [1.38, 6.324, 11.197], [4.078, 5.287, 9.895], [3.86, 3.095, 8.282], [1.38, 1.75, 6.854], [6.755, 5.609, 5.401], [2.447, 10.439, 15.587], [4.642, 7.758, 9.585], [10.026, 8.776, 5.408], [5.055, 3.831, 6.142], [6.552, 3.9, 12.231], [8.982, 1.064, 9.82], [8.08, 2.36, 7.849], [4.481, 6.639, 10.741], [9.644, 5.175, 13.023], [5.825, 6.405, 11.61], [10.437, 7.407, 7.607], [8.51, 2.105, 12.17], [5.292, 5.45, 6.075], [2.692, 6.386, 6.426], [2.597, 0.788, 9.531], [8.342, 5.941, 9.035], [3.578, 7.202, 11.941], [9.878, 5.623, 9.529], [0.071, 2.704, 6.767], [8.96, 0.892, 5.79], [1.733, 4.226, 9.699], [1.976, 1.937, 12.003], [1.198, 8.674, 12.368], [0.56, 9.402, 11.079], [9.948, 10.167, 6.258], [8.339, 5.241, 7.594], [8.464, 3.611, 5.576], [7.587, 1.497, 9.116], [9.942, 10.33, 11.805], [10.366, 6.523, 13.588], [6.099, 1.347, 12.788], [4.161, 2.634, 6.76], [5.199, 0.071, 7.909], [8.218, 5.172, 5.975], [0.951, 0.298, 6.256], [2.693, 2.35, 6.088], [10.4, 7.28, 5.976], [2.547, 5.174, 7.519], [3.906, 0.121, 8.887], [10.292, 8.468, 10.036], [8.208, 7.57, 8.876], [5.4, 6.366, 7.442], [3.919, 6.022, 5.392], [6.625, 0.3, 8.617], [1.715, 1.569, 8.417], [3.016, 1.75, 10.769], [4.995, 1.237, 6.783], [9.597, 8.398, 8.606], [3.162, 4.442, 8.847], [3.12, 7.67, 7.32], [1.366, 6.71, 5.574], [6.987, 5.319, 11.632], [2.908, 7.104, 19.326], [1.833, 10.642, 23.121], [1.834, 7.144, 23.125], [7.724, 2.006, 17.848], [6.839, 6.971, 17.522], [1.832, 3.641, 23.122], [4.237, 8.806, 19.018], [2.786, 3.909, 18.878], [3.732, 2.003, 19.024], [0.369, 8.788, 17.499], [1.986, 1.925, 17.784], [5.458, 7.013, 19.468], [5.059, 1.843, 17.583], [4.238, 5.394, 21.112], [5.614, 10.446, 15.794], [9.488, 5.399, 21.11], [2.984, 8.892, 22.697], [5.436, 10.591, 19.495], [5.03, 7.556, 15.429], [9.492, 8.892, 21.112], [3.001, 10.52, 19.035], [2.98, 1.892, 22.694], [6.759, 1.894, 21.308], [1.513, 7.19, 17.905], [0.398, 10.642, 21.592], [5.649, 7.143, 21.596], [1.665, 10.45, 17.516], [9.38, 9.046, 18.956], [9.485, 1.898, 21.109], [1.513, 5.394, 21.307], [9.524, 10.646, 23.06], [9.522, 3.646, 23.061], [5.256, 5.511, 17.235], [9.526, 7.144, 23.067], [8.188, 10.6, 19.226], [0.207, 7.188, 19.509], [9.519, 1.792, 18.766], [9.406, 5.503, 19.016], [6.763, 5.395, 21.306], [7.139, 3.839, 15.682], [5.282, 3.702, 19.47], [9.885, 3.228, 16.986], [4.234, 1.893, 21.111], [7.085, 7.143, 23.124], [4.275, 10.644, 23.069], [10.237, 0.752, 16.987], [4.101, 5.423, 19.039], [8.23, 1.894, 22.693], [5.792, 8.775, 17.746], [4.275, 7.141, 23.065], [8.234, 8.893, 22.696], [1.518, 8.893, 21.306], [2.981, 5.391, 22.696], [7.082, 3.646, 23.123], [6.765, 8.892, 21.307], [5.645, 3.645, 21.595], [7.084, 10.642, 23.122], [6.552, 10.77, 17.828], [7.668, 5.084, 18.246], [5.646, 10.642, 21.596], [10.421, 3.635, 19.406], [0.273, 10.671, 19.409], [0.395, 3.644, 21.592], [8.164, 9.526, 16.945], [8.232, 5.394, 22.695], [1.509, 1.893, 21.305], [1.308, 3.811, 17.311], [0.397, 7.144, 21.596], [3.015, 8.65, 17.275], [4.06, 5.849, 15.58], [4.24, 8.899, 21.114], [4.272, 3.643, 23.064], [4.149, 9.167, 15.365], [0.245, 5.634, 17.505], [2.525, 5.587, 14.04], [8.202, 5.894, 12.57], [8.305, 1.356, 15.073], [6.246, 10.464, 14.02], [8.282, 7.375, 18.865], [9.166, -0.088, 15.749], [1.767, 3.465, 15.421], [2.009, 6.99, 12.775], [4.701, 9.591, 13.684], [6.361, 3.569, 17.575], [4.249, 4.034, 14.785], [7.925, 6.91, 15.958], [8.704, 3.136, 15.529], [0.517, 2.086, 11.294], [2.701, 5.686, 17.014], [10.309, 4.464, 11.743], [7.661, 9.357, 13.964], [10.324, 9.36, 14.698], [1.553, 9.745, 14.098], [8.806, 7.711, 14.344], [2.52, 8.192, 14.4]]}, "run_times": ["melt and quench of 2 cells with the learned potential PET-MAD, 64 runs (167 atoms): 2,274 to 6,223 s each on 4 vCPUs (AMD EPYC, Intel Xeon).", "r²SCAN relaxation, 128 runs (167 atoms): 106 to 886 s each on 16 vCPUs (AMD EPYC, Intel Xeon).", "HSE06 single point, 4 runs (167 atoms): 436 to 831 s each on 16 vCPUs (AMD EPYC, Intel Xeon)."]}